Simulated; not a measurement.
{"formula": "Cs2KYF6", "space_group": "Fm-3m", "property": "electric field gradients and quadrupole couplings", "method": {"name": "r²SCAN", "program": "dft", "known_error": "In our tests on 74 crystals, 83 quadrupole couplings of various elements lay typically 10% from the measured ones, and within 25% four times in five, though small ones can be far off."}, "notes": ["The gradients are for atoms at rest. Vzz is the tensor's principal value of largest size.", "The remaining notes are on the crystal's structure and ground state.", "The gap of a halide in r²SCAN is typically 25 to 35% too narrow, by our tests."], "structure": {"cell": {"a": 9.436}, "sites": [["Cs", "8c", 0.25, 0.25, 0.25], ["K", "4a", 0, 0, 0], ["Y", "4b", 0.5, 0.5, 0.5], ["F", "24e", 0.2704, 0, 0]], "relaxed_in": "r²SCAN", "starting_structure": "a measured one from the Crystallography Open Database"}, "values": {"sites": {"Cs": {"Vzz_1e21_V_per_m2": 0.0}, "K": {"Vzz_1e21_V_per_m2": 0.0}, "Y": {"Vzz_1e21_V_per_m2": 0.0}, "F": {"Vzz_1e21_V_per_m2": -0.148, "asymmetry": 0.0, "Vzz_axis": "along ⟨100⟩ (towards a neighbouring Y)"}}}, "ground_state": {"method": "r²SCAN", "program": "dft", "energy_above_hull_meV_per_atom": 0, "magnetic_order": "none"}, "notes_on_the_results": {"notes": ["Among the atoms of F, Vzz lies along 3 different directions.", "By Löwdin's projections, F's p orbital along the axis of Vzz holds 1.88 electrons, and the two across it 1.89 each on average. These counts move charge from anions to cations, so they compare only between sites with like neighbours, and to about 0.03 electron. In our tests an imbalance of under 0.2 electron followed the gradient poorly."]}, "run_times": {"this_property": ["r²SCAN single point with electric field gradients (10 atoms, 6×6×6 k-mesh): 5 s on 4 vCPUs (AMD EPYC).", "r²SCAN single point (10 atoms, 6×6×6 k-mesh): 5 s on 4 vCPUs (AMD EPYC).", "Together these used 40 vCPU-seconds."]}}